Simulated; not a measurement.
{"formula": "Rb2Cd3Sn2S8", "space_group": "P-1", "property": "electric field gradients and quadrupole couplings", "method": {"name": "r²SCAN+rVV10", "program": "dft", "known_error": "In our tests on 74 crystals, 83 quadrupole couplings of various elements lay typically 10% from the measured ones, and within 25% four times in five, though small ones can be far off."}, "notes": ["The gradients are for atoms at rest. Vzz is the tensor's principal value of largest size. A coupling is the size of eQVzz/h, for the isotope's tabulated quadrupole moment Q (Stone, IAEA, INDC(NDS)-0833, 2021). A site's number counts its element's sites in the structure's order.", "Spin–orbit coupling is left out, which can move the gradients at and beside Sn. In our tests it moved some heavy elements' by next to nothing, and Bi's in Bi₂Se₃ by over half.", "The remaining notes are on the crystal's structure and ground state.", "The gap in r²SCAN+rVV10 is typically 20 to 30% too narrow, by our tests."], "caution": "Some of these results are doubtful; see the notes after them.", "values": {"sites": {"Rb": {"Vzz_1e21_V_per_m2": 1.84, "asymmetry": 0.39, "Vzz_axis": "at 88° to its shortest bond (to S)", "isotope": "87Rb", "quadrupole_coupling_size_MHz": 5.93, "highest_NQR_line_MHz": 3.04}, "Cd1": {"Vzz_1e21_V_per_m2": -26.6, "asymmetry": 0.12}, "Cd2": {"Vzz_1e21_V_per_m2": -13.2, "asymmetry": 0.9}, "Sn": {"Vzz_1e21_V_per_m2": 9.49, "asymmetry": 0.66}, "S1": {"Vzz_1e21_V_per_m2": -13.0, "asymmetry": 0.78, "isotope": "33S", "quadrupole_coupling_size_MHz": 21.9, "highest_NQR_line_MHz": 12.0}, "S2": {"Vzz_1e21_V_per_m2": -12.3, "asymmetry": 0.98, "isotope": "33S", "quadrupole_coupling_size_MHz": 20.6, "highest_NQR_line_MHz": 11.8}, "S3": {"Vzz_1e21_V_per_m2": 8.75, "asymmetry": 0.1, "isotope": "33S", "quadrupole_coupling_size_MHz": 14.7, "highest_NQR_line_MHz": 7.35}, "S4": {"Vzz_1e21_V_per_m2": -11.8, "asymmetry": 0.93, "isotope": "33S", "quadrupole_coupling_size_MHz": 19.9, "highest_NQR_line_MHz": 11.3}}}, "structure": {"cell": {"a": 6.753, "b": 8.178, "c": 8.402, "alpha": 105.37, "beta": 91.05, "gamma": 110.82}, "sites": [["Rb", "2i", 0.3718, 0.5324, 0.7394], ["Cd", "1a", 0, 0, 0], ["Cd", "2i", 0.1682, 0.9475, 0.613], ["Sn", "2i", 0.2539, 0.8138, 0.2127], ["S", "2i", 0.0153, 0.6988, 0.9605], ["S", "2i", 0.1663, 0.6569, 0.4194], ["S", "2i", 0.2315, 0.1097, 0.3555], ["S", "2i", 0.4019, 0.1722, 0.8665]], "relaxed_in": "r²SCAN+rVV10", "starting_structure": "a calculated one from the Open Quantum Materials Database"}, "ground_state": {"method": "r²SCAN+rVV10", "program": "dft", "energy_above_hull_meV_per_atom": 64, "magnetic_order": "none"}, "notes_on_the_results": {"notes": ["Where the asymmetry is near 1, Vzz's sign and axis say little."]}, "run_times": {"this_property": ["r²SCAN+rVV10 single point with electric field gradients (15 atoms, 120 k-points): 22 s on 16 vCPUs (Intel Xeon)."]}}